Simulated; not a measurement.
{"formula": "SmCrO3", "space_group": "Pnma", "property": "sound speeds, the Debye temperature, and rough estimates of the thermal conductivity", "method": {"name": "Christoffel's equation for sound, starting from the crystal as relaxed in vdW-DF-cx", "program": "VASP 6.6.1", "run_in": "vdW-DF-cx", "by_quantity": ["Debye temperature, longitudinal speed of sound, transverse speed of sound: vdW-DF-cx, from the elastic constants"], "in_general": "The elastic constants, from strained cells in the ground state's own method, give the speeds and the Debye temperature. Cahill's model gives the conductivity of a glass, and Slack's formula a rough one for the crystal, with no scattering calculated and the anharmonicity guessed from Poisson's ratio. In our test on 51 measured crystals, with r²SCAN's elastic constants, Slack's was typically off by a factor of 2.6, either way. The ground state's own program gives the stresses. Our own scripts fit the elastic constants to them, and apply the published formulas.", "caveats": ["Our PAW files hold the 4f electrons of Sm in the core, as those of a trivalent ion, so its 4f moments and levels are left out unless a method treats that shell by name."]}, "values": {"longitudinal_sound_speed_of_a_polycrystal_in_km/s": 6.55, "shear_sound_speed_of_a_polycrystal_in_km/s": 3.52, "Debye_mean_of_the_sound_speeds_in_km/s": 3.91, "highest_sound_speed_in_any_direction_in_km/s": 7.0, "lowest_sound_speed_in_any_direction_in_km/s": 2.71, "acoustic_impedance_of_a_polycrystal_in_MRayl": 49.0, "Debye_temperature_from_the_elastic_constants_in_K": 522, "least_lattice_thermal_conductivity_at_300_K_by_Cahill's_model_in_W/(m_K)": 1.24, "lattice_thermal_conductivity_at_300_K_by_Slack's_formula_in_W/(m_K)": 7.3}, "structure": {"cell": {"a": 5.509, "b": 7.599, "c": 5.31}, "sites": [["Sm", "4c", 0.0582, 0.25, 0.486], ["Cr", "4a", 0, 0, 0], ["O", "4c", 0.4787, 0.25, 0.5871], ["O", "8d", 0.2051, 0.5457, 0.702]], "relaxed_in": "vdW-DF-cx", "starting_structure": "a calculated one from the Materials Project"}, "notes_on_the_results": {"notes": ["Sound, from the elastic constants by VASP's vdW-DF-cx: in a polycrystal 6.55 km/s lengthwise and 3.52 in shear, from a bulk modulus of 197 GPa, a shear modulus of 92.7 GPa and a density of 7.48 g/cm³. Its acoustic impedance is 49.0 MRayl.", "The three waves' speeds in km/s are 6.00, 3.96 and 3.77 along a; 7.00, 3.77 and 3.41 along b; 6.34, 3.96 and 3.41 along c. Over all directions they range from 2.71 to 7.00.", "Debye temperature: 522 K, from a mean speed of 3.91 km/s, which is over the single crystal's directions and weights the slowest waves most.", "Cahill's model gives 1.24 W/(m K) at 300 K for the conductivity that its lattice would have as a glass, which is roughly the least that it could have.", "Slack's formula gives 7.3 W/(m K) at 300 K, for 20 atoms in the primitive cell and a Grüneisen parameter of 1.75, which is only guessed from Poisson's ratio, 0.30. No scattering of phonons was calculated."]}, "run_times": {"this_calculation": ["The learned potential PET-OMat, finite-difference Hessian to precondition DFT's relaxation, 7 runs (20 atoms): 9 to 10 s each on 4 vCPUs (Intel Xeon), summing to 67 s.", "VASP, vdW-DF-cx relaxation in a fixed cell for the elastic constants, 7 runs (20 atoms, 90 k-points, spin-polarised): from 5.4 min (2 steps) to 9.5 min (3 steps) on 32 vCPUs, summing to 53 min.", "Together these used 29 vCPU-hours."]}}